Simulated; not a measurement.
{"formula": "Mg2NiRuAs2", "space_group": "Ibam", "property": "optical response and colour of a metal", "method": {"name": "r²SCAN", "program": "dft", "known_error": "In our tests on 21 metals, its reflectance near 633 nm missed the measured one by 4 percentage points in the median, but by 19 to 28 in copper, TiN and AuAl₂, and in an earlier test by 38 in VN."}, "notes": ["The spectrum is that of independent particles, without local fields or spin–orbit coupling. The free electrons' damping isn't calculated, but taken as 0.1 eV. The transitions between bands are smeared by 0.1 eV, and their lifetimes, which would smooth peaks and dips, are left out.", "A reflectance is a flat surface's at normal incidence, and the colour is that of its mirror reflection in daylight. They and ε are means over polarisations. The film is free-standing and has that mean ε, and the sunlight is AM1.5G. The sphere is far smaller than the wavelength, and a value for a range is a mean over photon energy. The dip is the lowest clear local minimum from 390 to 750 nm, and its place is only rough.", "The lowest plasmon is taken as the first energy at which ε₁ rises through zero with an ε₂ under 2, or under 5 if that zero is sharp. The strongest peak of energy loss can lie far higher. Over 8 eV ε₁ often grazes zero, so the plasmon can be many eV wide, and another zero could have counted. Its energy hasn't been tested against measurement."], "values": {"unscreened_plasma_energy_of_free_electrons_eV": 2.88, "least_unscreened_plasma_energy_over_polarisations_eV": 2.78, "polarisation_of_plasmon_and_onset": "none, as they are those of the mean ε", "lowest_plasmon_eV": 18.29, "interband_onset_eV": null, "reflectance_percent": {"450 nm": 37, "550 nm": 33, "633 nm": 35, "650 nm": 37}, "permittivity_at_633_nm": {"ε1": 4.0, "ε2": 9.2}, "dip_in_reflectance": {"wavelength_nm": 570, "reflectance_percent": 32}, "interband_ε2": {"0.5 eV": 38, "0.75 eV": 24, "1 eV": 21, "1.25 eV": 21, "1.5 eV": 11, "2 eV": 9.0, "3 eV": 11, "5 eV": 8.9}, "colour_CIELAB": {"L*": 65, "a*": 2, "b*": -5, "C*": 5}, "sunlight_absorbed_by_an_opaque_piece_percent": 54, "daylight_through_a_10_nm_film_percent": 42, "width_of_hyperbolic_range_eV": 0.0, "absorption_of_a_small_sphere_in_water_um2_per_um3": {"400 to 700 nm": 14, "700 to 1350 nm": 9.7}, "mean_interband_ε2_from_800_to_2500_nm": 22}, "structure": {"cell": {"a": 5.561, "b": 12.048, "c": 5.811}, "sites": [["Mg", "8j", 0.2485, 0.1569, 0], ["Ni", "4a", 0, 0, 0.25], ["Ru", "4b", 0.5, 0, 0.25], ["As", "8j", 0.2422, 0.881, 0]], "relaxed_in": "r²SCAN", "starting_structure": "a calculated one from the Alexandria database"}, "ground_state": {"method": "r²SCAN", "program": "dft", "energy_above_hull_meV_per_atom": 65, "magnetic_order": "none"}, "notes_on_the_results": {"notes": ["The free electrons' plasma energy is 2.88 eV (2.8 along a, 2.8 along b and 3.0 along c). The mean ε₁ first rises through zero at 1.09 eV, but with an ε₂ of 22 that is too damped to count as a plasmon. The lowest zero that is sharp, or has little loss, is the plasmon at 18.29 eV.", "Up to 8 eV, the mean ε₂ of the transitions between bands has local peaks of 11 at 2.8 eV, 11 at 4.4 eV and 10 at 6.8 eV. It is already over 1 at 0.3 eV, the lowest energy that is looked at, so no onset is given. A clear window, in which it stays under 1 just above the plasmon, is looked for only where the plasmon lies under 5 eV.", "At 633 nm, by axis, ε is 7.8 + 9.8i along a, 0.38 + 3.9i along b and 3.8 + 14i along c. Depending on the polarisation, it reflects 36% along a, 25% along b and 44% along c, a contrast of 18 points by the unrounded values.", "Between 0.5 and 5 eV, a small sphere of it in water absorbs with its most prominent peak at 1.84 eV, where its cross-section for each volume is 18 μm² per μm³ and ε is −1.4 + 5.1i for the polarisation that absorbs most. By 5 eV that cross-section has risen further, to 50. The sphere's plasmon needs ε₁ near −3.5 and a small ε₂.", "From 4.15 eV to 4.75 eV, ε₁ is negative for one polarisation and positive for another, and that is the widest of several such stretches. But to count as hyperbolic it has to be larger in size than ε₂ in both, and no such range is 0.05 eV wide. Within that stretch it comes nearest at 4.36 eV, where ε is 2.4 + 11i along a, 8.9 + 12i along b and −1.0 + 9.2i along c."]}, "run_times": {"this_property": ["r²SCAN single point with independent-particle optics (12 atoms, 320 k-points, 160-point k-mesh for the optics, 165 bands, k·p interpolation between the k-points): 1.9 min on 4 vCPUs (AMD EPYC)."]}}